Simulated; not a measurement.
{"formula": "Ni2ZrGa", "space_group": "Fm-3m", "property": "optical response and colour of a metal", "method": {"name": "r²SCAN", "program": "dft", "known_error": "In our tests on 21 metals, its reflectance near 633 nm missed the measured one by 4 percentage points in the median, but by 19 to 28 in copper, TiN and AuAl₂, and in an earlier test by 38 in VN."}, "notes": ["The spectrum is that of independent particles, without local fields or spin–orbit coupling. The free electrons' damping isn't calculated, but taken as 0.1 eV. The transitions between bands are smeared by 0.1 eV, and their lifetimes, which would smooth peaks and dips, are left out.", "A reflectance is a flat surface's at normal incidence, and the colour is that of its mirror reflection in daylight. They and ε are means over polarisations. The film is free-standing and has that mean ε, and the sunlight is AM1.5G. The sphere is far smaller than the wavelength, and a value for a range is a mean over photon energy. The dip is the lowest clear local minimum from 390 to 750 nm, and its place is only rough.", "The lowest plasmon is taken as the first energy at which ε₁ rises through zero with an ε₂ under 2, or under 5 if that zero is sharp. The strongest peak of energy loss can lie far higher. Over 8 eV ε₁ often grazes zero, so the plasmon can be many eV wide, and another zero could have counted. Its energy hasn't been tested against measurement.", "The remaining notes are on the crystal's structure and ground state.", "A real form can lie above another if it is made at high pressure or temperature. DFT can also misrank two forms, as r²SCAN puts rutile above anatase, and hcp Co above bcc."], "caution": "The crystal's structure or ground state is in some doubt; see the notes after the results.", "structure": {"cell": {"a": 6.063}, "sites": [["Ni", "8c", 0.25, 0.25, 0.25], ["Zr", "4a", 0, 0, 0], ["Ga", "4b", 0.5, 0.5, 0.5]], "relaxed_in": "r²SCAN", "starting_structure": "a measured one from the Crystallography Open Database"}, "values": {"unscreened_plasma_energy_of_free_electrons_eV": 4.25, "lowest_plasmon_eV": 16.05, "interband_onset_eV": null, "reflectance_percent": {"450 nm": 45, "550 nm": 44, "633 nm": 49, "650 nm": 47}, "permittivity_at_633_nm": {"ε1": 7.8, "ε2": 20}, "dip_in_reflectance": {"wavelength_nm": 500, "reflectance_percent": 40}, "interband_ε2": {"0.5 eV": 44, "0.75 eV": 47, "1 eV": 24, "1.25 eV": 13, "1.5 eV": 11, "2 eV": 19, "3 eV": 15, "5 eV": 14}, "colour_CIELAB": {"L*": 73, "a*": 6, "b*": 1, "C*": 6}, "sunlight_absorbed_by_an_opaque_piece_percent": 48, "daylight_through_a_10_nm_film_percent": 29, "absorption_of_a_small_sphere_in_water_um2_per_um3": {"400 to 700 nm": 12, "700 to 1350 nm": 8.2}, "mean_interband_ε2_from_800_to_2500_nm": 27}, "ground_state": {"method": "r²SCAN", "program": "dft", "energy_above_hull_meV_per_atom": 66, "magnetic_order": "none"}, "notes_on_the_results": {"notes": ["The mean ε₁ first rises through zero at 1.43 eV, but with an ε₂ of 11 that is too damped to count as a plasmon. The lowest zero that is sharp, or has little loss, is the plasmon at 16.05 eV.", "Up to 8 eV, the mean ε₂ of the transitions between bands has local peaks of 19 at 2.0 eV, 21 at 4.4 eV and 7.1 at 7.0 eV. It is already over 1 at 0.3 eV, the lowest energy that is looked at, so no onset is given. A clear window, in which it stays under 1 just above the plasmon, is looked for only where the plasmon lies under 5 eV.", "Between 0.5 and 5 eV, a small sphere of it in water absorbs with its most prominent peak at 1.40 eV, where its cross-section for each volume is 12 μm² per μm³ and ε is −1.0 + 12i. By 5 eV that cross-section has risen further, to 39. The sphere's plasmon needs ε₁ near −3.5 and a small ε₂.", "The remaining notes are on the crystal's structure and ground state.", "The crystal lies 66 meV per atom above another structure of this formula, one from OQMD in space group P6_3/mmc."]}, "run_times": {"this_property": ["r²SCAN single point with independent-particle optics (4 atoms, 1,024 k-points, 33 empty bands): 47 s on 4 vCPUs (AMD EPYC)."]}}